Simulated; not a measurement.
{"reaction": "SbCl3(OMe2) → SbCl3 + Me2O", "what": "Loss of OMe2 from trichloro(dimethyl ether)antimony as a neutral molecule, in the gas", "ligands": {"OMe2": "dimethyl ether"}, "about": "Each species is calculated as one uncharged molecule in vacuum, in its lowest form found, whatever its form in a real solid, liquid or vapour. Molecules are chosen to fill series, and some have never been made.", "series": ["Loss of OMe2 from MCl3(OMe2) as a neutral molecule, in the gas", "Loss of L from SbCl3L as a neutral molecule, in the gas"], "method": {"program": "The DFT code, in Gaussian basis sets, with all electrons and scalar relativity (X2C).", "structures": "Shapes, conformers and spins were searched with the learned potential OrbMol-v2. The lowest few of each spin were then relaxed in PBE0-D3(BJ), which also gave the harmonic vibrations. That used x2c-TZVPPall on C and H, and the energies' basis on other atoms.", "energies": "Single points on those structures, each with a search for lower electronic states, in x2c-TZVPPall (quadruple zeta from K on) with added diffuse functions, and with no counterpoise correction. Open shells are unrestricted, and so is a singlet where that lowers it. Each species has the spin that is lowest in ωB97M-V, which is the main method. ωB97M(2) is a double hybrid.", "CCSD(T)": "On restricted Hartree–Fock orbitals, in x2c-TZVPPall, plus MP2's change on going to x2c-QZVPPall with added diffuse functions. Hf to Hg instead have cc-pwCVTZ-PP and cc-pwCVQZ-PP, with core potentials. The valence is correlated, with any shells just under it, and the rest is frozen. It isn't extrapolated to a complete basis.", "thermal_terms": "An ideal gas at 1 bar, of rigid rotors with PBE0-D3(BJ)'s unscaled harmonic vibrations. The entropy of modes under about 100 cm⁻¹ is damped by Grimme's formula. Only one conformer counts, so entropies and free energies of floppy molecules are rough. All the methods share these terms, and the spin–orbit shift.", "charges_and_bond_orders": "Intrinsic charges and spin populations come from the DFT code's own form of intrinsic atomic orbitals, and bond orders are Wiberg–Mayer indices in similar orbitals.", "spin_orbit_coupling": "Its shift is that of self-consistent two-component PBE0, in a triple-zeta basis with spin–orbit core potentials on heavy atoms. A light degenerate radical has its first-order lowering instead, and a free F, Cl or Br atom has its hydride's shift plus that lowering (an atom's from the DFT code's built-in PBE atom)."}, "check_against_measurements": "This reaction counts as unchecked, as the check had too few cases like it. On 25 measured binding enthalpies of neutral ligands (mostly CO on transition metals, and amines and ethers on group 13), ωB97M-V is off by a mean of 13 kJ/mol (12%), and misses the marks that were set beforehand.", "check_of_the_search": "Of 139 random reactions that were searched again, with 2.5 times the effort and other random starts, 0 of 263 species and 2 of 32 saddles came out over 4 kJ/mol lower. The largest fall in a barrier was 41 kJ/mol (13%). The reaction enthalpies moved by a mean of 0.1 kJ/mol (0.04%). That leaves out 1 whose repeat hadn't ended.", "products_less_reactants": {"enthalpy_at_298_K_kJ_per_mol": {"ωB97M-V": 37.0, "PBE0-D3(BJ)": 34.1, "r²SCAN-D4": 34.0, "ωB97M(2)": 36.8, "CCSD(T)": 36.9}, "agreement": "The 5 values agree on its sign. They span 3 kJ/mol, or 8% of ωB97M-V's.", "its_parts_kJ_per_mol": {"ωB97M-V electronic energy": 43.3, "spin–orbit shift": -0.1, "PBE0-D3(BJ) zero-point energy": -4.3, "heating to 298 K": -1.8}, "PBE0-D3(BJ)_entropy_at_298_K_J_per_mol_K": 138, "ωB97M-V_Gibbs_energy_at_1_bar_kJ_per_mol": {"298 K": -4, "500 K": -35, "700 K": -65}, "D3(BJ)_dispersion's_part_of_PBE0's_value_kJ_per_mol": 14.9}, "the_broken_bond_in_PBE0-D3(BJ)": {"ligand": "OMe2", "binds": "not bonded to the centre", "distances_Å": {"Sb–O": 2.711}, "bond_order": 0.11, "ligand's_intrinsic_charge_e": 0.06, "ligand's_Bader_charge_e": 0.02, "electronic_energy_to_part_the_unrelaxed_fragments_kJ_per_mol": 44, "their_relaxation_afterwards_kJ_per_mol": {"the rest": -2, "the ligand": -1}}, "ceilings_on_the_rate": {"method": "A rough ceiling, as no path was searched: the equilibrium constant, times the rate at which the two products would rejoin if every collision of hard spheres 5 Å across did so, and at most kT/h. A barrier to rejoining, a change of spin or the need to line up makes the real rate lower, perhaps by powers of ten. It's the forward rate alone, in the high-pressure limit, so a small molecule at a reactor's pressure can be far slower, and a surface far faster. The rates aren't checked against measurements, and an error of 10 kJ/mol changes one 8-fold at 300 °C. The methods share their entropies, whose error can be tenfold too, and isn't in the spread.", "200 °C": "In every method it's at the cap that kT/h sets, 10^13.0 per s, so the energies don't limit it.", "300 °C": "In every method it's at the cap that kT/h sets, 10^13.1 per s, so the energies don't limit it.", "400 °C": "In every method it's at the cap that kT/h sets, 10^13.1 per s, so the energies don't limit it."}, "species": [{"species": "SbCl3(OMe2)", "name": "trichloro(dimethyl ether)antimony", "formula": "C2H6Cl3OSb", "spin": "singlet", "starts_relaxed": {"by the learned potential": 32, "by DFT, until clearly higher": 1}, "in_PBE0-D3(BJ)": {"bonds_to_the_centre": [{"ligand": "Cl", "count": 2, "distances_Å": {"Sb–Cl": 2.351}, "bond_order": 0.83, "relaxed_force_constant_N_per_m": 199, "ligand's_intrinsic_charge_e": -0.38}, {"ligand": "Cl", "count": 1, "distances_Å": {"Sb–Cl": 2.364}, "bond_order": 0.81, "relaxed_force_constant_N_per_m": 190, "ligand's_intrinsic_charge_e": -0.4}, {"ligand": "OMe2", "count": 1, "binds": "not bonded to the centre", "distances_Å": {"Sb–O": 2.711}, "bond_order": 0.11, "ligand's_intrinsic_charge_e": 0.06}], "angles_degrees": {"Cl–Sb–Cl": [95, 98]}, "centre's_charge_e": {"intrinsic": 1.09, "Bader": 1.65}, "dipole_moment_D": 4.9, "highest_filled_level_eV": -8.04, "orbital_gap_eV": 6.37, "zero_point_energy_kJ_per_mol": 222.9, "entropy_at_298_K_J_per_mol_K": 464, "strongest_harmonic_infrared_bands_[cm⁻¹,km/mol]": [[340, 111], [350, 71], [949, 78], [1198, 76], [3086, 56]], "atoms_Å": "Sb 0.000 0.000 0.000; Cl 1.867 -0.671 1.261; Cl -1.578 -0.995 1.452; Cl -0.248 2.155 0.886; C 2.868 2.105 -0.771; O 1.980 1.206 -1.406; C 2.666 0.235 -2.164; H 3.470 2.629 -1.519; H 2.266 2.820 -0.218; H 3.527 1.571 -0.079; H 3.252 0.711 -2.956; H 1.921 -0.418 -2.619; H 3.330 -0.361 -1.528"}}, {"species": "SbCl3", "name": "antimony trichloride", "formula": "Cl3Sb", "spin": "singlet", "starts_relaxed": {"by the learned potential": 16, "by DFT, until clearly higher": 3}, "in_PBE0-D3(BJ)": {"bonds_to_the_centre": [{"ligand": "Cl", "count": 3, "distances_Å": {"Sb–Cl": 2.334}, "bond_order": 0.87, "relaxed_force_constant_N_per_m": 217, "ligand's_intrinsic_charge_e": -0.36}], "angles_degrees": {"Cl–Sb–Cl": [97]}, "centre's_charge_e": {"intrinsic": 1.07, "Bader": 1.61}, "dipole_moment_D": 2.52, "highest_filled_level_eV": -8.58, "orbital_gap_eV": 6.59, "zero_point_energy_kJ_per_mol": 8.9, "entropy_at_298_K_J_per_mol_K": 338, "strongest_harmonic_infrared_bands_[cm⁻¹,km/mol]": [[120, 2], [149, 4], [361, 160], [384, 23]], "atoms_Å": "Sb 0.000 0.000 0.000; Cl -1.268 1.504 1.255; Cl 0.190 1.301 -1.928; Cl 2.081 0.519 0.920"}}, {"species": "Me2O", "name": "dimethyl ether", "formula": "C2H6O", "smiles": "COC", "spin": "singlet"}], "notes_on_the_results": {"remarks": ["In the lowest form found, OMe2 is only loosely held, over 1.3 times the sum of the covalent radii from the centre."]}, "run_times": ["search over shapes, conformers and spins, with the learned potential OrbMol-v2, 3 runs (4 to 13 atoms): 13 to 87 s each on 4 vCPUs (AMD EPYC, Intel Xeon).", "PBE0-D3(BJ) relaxations and vibrations, in the DFT code (13 atoms): 141 s on 8 vCPUs (AMD EPYC).", "single points in four functionals, with PBE0's charges and bond orders, in the DFT code (13 atoms): 144 s on 8 vCPUs (AMD EPYC).", "PBE0-D3(BJ) relaxations and vibrations, in the DFT code, 2 runs (4 to 9 atoms): 11 to 112 s each on 4 vCPUs (AMD EPYC).", "single points in four functionals, with PBE0's charges and bond orders, in the DFT code, 2 runs (4 to 9 atoms): 22 to 48 s each on 4 vCPUs (AMD EPYC).", "PBE0 single points without and with spin–orbit coupling, in the DFT code, 3 runs (4 to 13 atoms): 4 to 22 s each on 4 vCPUs (AMD EPYC).", "CCSD(T) in a triple-zeta basis, and MP2 in a quadruple-zeta one, in the DFT code (13 atoms): 173 s on 16 vCPUs (AMD EPYC).", "CCSD(T) in a triple-zeta basis, and MP2 in a quadruple-zeta one, in the DFT code, 2 runs (4 to 9 atoms): 9 to 18 s each on 8 vCPUs (AMD EPYC).", "PBE0-D3(BJ) single points of the two unrelaxed fragments, in the DFT code (4 atoms): 11 s on 4 vCPUs (AMD EPYC)."]}